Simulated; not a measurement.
{"formula": "TlBaAsS4", "space_group": "P2_1/m", "property": "phonon spectrum", "method": {"name": "harmonic phonons by finite displacements in r²SCAN+rVV10", "program": "The DFT code for the forces and phonopy 4.13 for the interpolation, with our own scripts for the force constants and sums", "known_error": "In our tests of r²SCAN on insulators without moments, the highest optical frequency at Γ, without any longitudinal shift, was typically 1.3% from the measured one (91 crystals) and the entropy at 298 K 1.2% (62), with nine in ten within about 6 and 4%, but one soft polar mode was 30% too low."}, "notes": ["The force constants are from frozen waves at 8 distinct wavevectors, on a superlattice that is at least 13 Å across.", "The LO–TO splitting is from Born charges and ε∞ found by perturbation theory with r²SCAN.", "The optical frequencies at Γ are without the shift of the longitudinal modes.", "The sums over the modes are given whether or not the crystal survives to each temperature, and leave out anharmonicity and thermal expansion.", "An instability between the calculated wavevectors could be missed, as could a weak one to a uniform strain.", "The Debye temperature is that of a Debye spectrum with the same mean frequency, and can lie far from the usual one, which rests on the sound waves.", "The dispersion's lines are in the reciprocal axes of the conventional cell, and run from Γ up to the wave that doubles the primitive cell. A point with * is interpolated, which is least sure for the lowest branches, and can make a real mode imaginary. At ζ = 0 the longitudinal modes have their shift for that direction.", "Wavevectors q are in the reciprocal axes of the conventional cell.", "The vibrations are calculated without spin–orbit coupling, which can shift them with such heavy atoms.", "The remaining notes are on the crystal's structure and ground state.", "The gap in r²SCAN+rVV10 is typically 20 to 30% too narrow, by our tests."], "structure": {"cell": {"a": 6.754, "b": 6.775, "c": 8.832, "beta": 107.85}, "sites": [["Tl", "2e", 0.2071, 0.25, 0.4212], ["Ba", "2e", 0.2776, 0.25, 0.9601], ["As", "2e", 0.6887, 0.25, 0.7764], ["S", "2e", 0.8371, 0.25, 0.0358], ["S", "2e", 0.9062, 0.25, 0.6434], ["S", "4f", 0.5159, 0.0042, 0.2766]], "relaxed_in": "r²SCAN+rVV10", "starting_structure": "a calculated one from the Alexandria database"}, "values": {"has_imaginary_modes": false, "highest_frequency_cm-1": 446, "optical_frequencies_at_gamma_cm-1": [27, 30, 38, 44, 48, 64, 64, 65, 66, 72, 79, 95, 96, 101, 107, 113, 113, 113, 123, 135, 144, 165, 175, 195, 197, 200, 204, 222, 225, 232, 234, 371, 372, 404, 407, 411, 412, 426, 430], "highest_longitudinal_frequency_at_gamma_cm-1": 445, "frequencies_at_zone_boundary_cm-1": {"q = (1/2, 0, 1/2)": [18, 22, 25, 29, 42, 43, 45, 52, 58, 64, 70, 70, 73, 80, 92, 94, 102, 104, 111, 112, 117, 126, 135, 153, 169, 170, 197, 198, 203, 204, 222, 228, 236, 238, 371, 372, 399, 408, 411, 412, 431, 446], "q = (0, 0, 1/2)": [21, 23, 31, 34, 35, 37, 46, 48, 53, 55, 66, 68, 73, 76, 96, 99, 103, 110, 112, 117, 117, 121, 140, 141, 169, 171, 199, 200, 200, 201, 221, 227, 237, 238, 372, 377, 403, 410, 412, 420, 428, 430], "q = (1/2, 0, 0)": [21, 26, 35, 36, 38, 39, 42, 54, 58, 63, 66, 72, 75, 78, 96, 98, 102, 102, 106, 115, 119, 119, 140, 149, 168, 172, 200, 201, 202, 202, 222, 228, 235, 244, 373, 374, 401, 408, 411, 412, 436, 439], "q = (1/2, 1/2, 0)": [30, 30, 34, 34, 42, 42, 57, 57, 64, 64, 71, 71, 78, 78, 97, 97, 106, 106, 111, 111, 139, 139, 146, 146, 179, 179, 195, 195, 205, 205, 223, 223, 227, 227, 371, 371, 400, 400, 424, 424, 432, 432], "q = (1/2, 1/2, 1/2)": [30, 30, 37, 37, 43, 43, 59, 59, 64, 64, 68, 68, 76, 76, 93, 93, 106, 106, 113, 113, 138, 138, 145, 145, 181, 181, 193, 193, 207, 207, 222, 222, 227, 227, 370, 370, 399, 399, 424, 424, 433, 433], "q = (0, 1/2, 1/2)": [31, 31, 35, 35, 42, 42, 52, 52, 61, 61, 68, 68, 81, 81, 98, 98, 108, 108, 110, 110, 139, 139, 141, 141, 182, 182, 195, 195, 209, 209, 212, 212, 228, 228, 371, 371, 401, 401, 423, 423, 429, 429], "q = (0, 1/2, 0)": [31, 31, 34, 34, 38, 38, 51, 51, 63, 63, 68, 68, 82, 82, 94, 94, 107, 107, 111, 111, 138, 138, 144, 144, 181, 181, 193, 193, 213, 213, 217, 217, 224, 224, 370, 370, 401, 401, 424, 424, 429, 429]}, "dispersion_cm-1": {"(ζ, 0, 0)": {"ζ = 0": [0, 0, 0, 27, 30, 38, 44, 51, 63, 64, 65, 66, 72, 79, 95, 96, 101, 110, 113, 113, 123, 129, 135, 144, 165, 175, 195, 197, 203, 204, 223, 225, 232, 250, 371, 374, 404, 408, 411, 412, 426, 442], "ζ = 1/4*": [15, 23, 27, 28, 31, 40, 43, 53, 62, 62, 67, 69, 75, 76, 94, 96, 102, 107, 108, 114, 121, 124, 139, 146, 166, 174, 197, 199, 203, 203, 222, 227, 233, 247, 372, 374, 402, 409, 411, 412, 430, 441], "ζ = 1/2": [21, 26, 35, 36, 38, 39, 42, 54, 58, 63, 66, 72, 75, 78, 96, 98, 102, 102, 106, 115, 119, 119, 140, 149, 168, 172, 200, 201, 202, 202, 222, 228, 235, 244, 373, 374, 401, 408, 411, 412, 436, 439]}, "(0, ζ, 0)": {"ζ = 0": [0, 0, 0, 30, 37, 38, 44, 48, 63, 64, 66, 72, 79, 82, 95, 96, 101, 107, 113, 113, 123, 124, 135, 144, 166, 175, 197, 200, 204, 213, 222, 225, 232, 234, 371, 372, 404, 407, 412, 426, 428, 430], "ζ = 1/4*": [14, 20, 32, 33, 36, 43, 48, 49, 60, 63, 65, 72, 81, 82, 92, 104, 104, 105, 110, 112, 131, 133, 136, 142, 173, 179, 195, 196, 210, 215, 220, 220, 227, 229, 370, 371, 402, 403, 419, 425, 429, 429], "ζ = 1/2": [31, 31, 34, 34, 38, 38, 51, 51, 63, 63, 68, 68, 82, 82, 94, 94, 107, 107, 111, 111, 138, 138, 144, 144, 181, 181, 193, 193, 213, 213, 217, 217, 224, 224, 370, 370, 401, 401, 424, 424, 429, 429]}, "(0, 0, ζ)": {"ζ = 0": [0, 0, 0, 27, 30, 38, 44, 49, 63, 65, 66, 72, 72, 79, 95, 96, 101, 109, 113, 113, 123, 123, 136, 144, 165, 175, 195, 197, 200, 204, 225, 227, 232, 244, 371, 377, 404, 411, 412, 420, 426, 432], "ζ = 1/4*": [14, 18, 24, 26, 32, 40, 43, 46, 60, 65, 67, 67, 72, 77, 95, 98, 102, 110, 113, 114, 121, 122, 137, 143, 166, 174, 197, 198, 201, 203, 223, 227, 234, 242, 371, 377, 404, 411, 412, 420, 427, 431], "ζ = 1/2": [21, 23, 31, 34, 35, 37, 46, 48, 53, 55, 66, 68, 73, 76, 96, 99, 103, 110, 112, 117, 117, 121, 140, 141, 169, 171, 199, 200, 200, 201, 221, 227, 237, 238, 372, 377, 403, 410, 412, 420, 428, 430]}}, "density_of_states": {"bin_width_cm-1": 25, "percent_of_modes": [2, 14, 13, 8, 11, 8, 2, 7, 9, 6, 0, 0, 0, 0, 4, 1, 8, 5]}, "mean_frequency_cm-1": 171, "mean_frequency_by_element_cm-1": {"Tl": 40, "Ba": 83, "As": 226, "S": 213}, "debye_temperature_of_the_mean_frequency_K": 329, "widest_gap_cm-1": 119, "branch_groups": [{"branches": 14, "range_cm-1": [0, 83], "kinetic_energy_percent": {"Tl": 42, "Ba": 28, "S": 21}}, {"branches": 10, "range_cm-1": [91, 153], "kinetic_energy_percent": {"S": 64, "Ba": 19, "As": 16}}, {"branches": 2, "range_cm-1": [165, 183], "kinetic_energy_percent": {"S": 92}}, {"branches": 8, "range_cm-1": [193, 250], "kinetic_energy_percent": {"S": 86, "As": 12}}, {"branches": 2, "range_cm-1": [369, 377], "kinetic_energy_percent": {"S": 90}}, {"branches": 6, "range_cm-1": [398, 446], "kinetic_energy_percent": {"S": 67, "As": 33}}], "zero_point_energy_meV_per_atom": 31.9, "vibrational_free_energy_meV_per_atom": {"50 K": 30, "100 K": 24, "200 K": -1, "298 K": -36, "600 K": -185, "1000 K": -443}, "vibrational_entropy_J_per_K_mol_atoms": {"50 K": 7.7, "100 K": 16.7, "200 K": 29.8, "298 K": 38.6, "600 K": 55.3, "1000 K": 67.9}, "isochoric_heat_capacity_J_per_K_mol_atoms": {"50 K": 10.0, "100 K": 16.1, "200 K": 21.2, "298 K": 23.0, "600 K": 24.4, "1000 K": 24.7}, "isochoric_specific_heat_at_298_K_J_per_g_K": 0.295, "mean_on_site_force_constant_N_per_m": {"Tl": 23, "Ba": 68, "As": 325, "S": 113}, "rms_displacement_along_one_axis_at_298_K_Å": {"Tl": 0.185, "Ba": 0.134, "As": 0.126, "S": 0.146}, "rms_displacement_along_one_axis_at_0_K_Å": {"Tl": 0.049, "Ba": 0.043, "As": 0.044, "S": 0.061}, "rms_displacement_by_axis_at_298_K_Å": {"Tl": {"a": 0.177, "b": 0.213, "c": 0.158}, "Ba": {"a": 0.133, "b": 0.132, "c": 0.137}, "As": {"a": 0.127, "b": 0.113, "c": 0.131}, "S": {"a": 0.149, "b": 0.143, "c": 0.145}}}, "ground_state": {"method": "r²SCAN+rVV10", "program": "dft", "energy_above_hull_meV_per_atom": 3, "magnetic_order": "none"}, "notes_on_the_results": {"notes": ["The zone's boundary is listed only where a wave doubles the cell. The softest mode there has 50% of its kinetic energy on Tl, 20% on S, 17% on Ba and 13% on As. Tl moves furthest."]}, "run_times": {"this_property": ["r²SCAN+rVV10 single point, 110 runs: from 8 s (14 atoms, 96 k-points) to 68 s (28 atoms, 48 k-points) on 16 vCPUs, summing to 59 min.", "r²SCAN DFPT permittivity and Born charges with their ground state (14 atoms, 40 k-points, 90-point k-mesh for the density and further k-points of its own for the field's response): 1.7 min on 16 vCPUs (Intel Xeon).", "phonopy, phonon spectrum and thermal properties from given force constants (14 atoms): 3 s on 4 vCPUs (AMD EPYC).", "phonopy, phonon density of states from given force constants (14 atoms): 2 s on 4 vCPUs (AMD EPYC).", "phonopy, phonon dispersion from given force constants (14 atoms): 1 s on 4 vCPUs (AMD EPYC).", "Together these used 16 vCPU-hours."]}}